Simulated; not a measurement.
{"formula": "BaCa2", "space_group": "C2/m", "property": "Bader charges", "method": {"name": "r²SCAN, with Bader's analysis of the density", "program": "our DFT code", "known_error": "In our tests on over 100 crystals, our DFT code's and VASP's mean charges of an element differed by 0.01 e in the median, and by about 0.3 e at most, in perchlorates, where our DFT code's match a calculation with all the electrons."}, "notes": ["A Bader charge is not an oxidation state: in a salt it's usually smaller, and in an alloy it also counts how the atoms share the space.", "Our own script averages the atoms' charges, and gives any maximum of the density on a bond between two like atoms of a non-metal or metalloid to those atoms."], "caution": "Some of these results are doubtful; see the notes after them.", "structure": {"cell": {"a": 15.544, "b": 4.17, "c": 9.662, "beta": 104.92}, "sites": [["Ba", "4i", 0.024, 0, 0.2938], ["Ca", "4i", 0.2973, 0, 0.3582], ["Ca", "4i", 0.3493, 0, 0.9685]], "relaxed_in": "r²SCAN", "starting_structure": "a calculated one from the Alexandria database"}, "values": {"mean_charges_e": null}, "ground_state": {"method": "r²SCAN", "program": "our DFT code", "energy_above_hull_meV_per_atom": 0, "magnetic_order": "ferromagnetic", "kind_of_order_is_decided_in_this_method": false}, "notes_on_the_results": {"notes": ["A run for this analysis departs from the ground state's: the energy differs by over 25 meV per atom. So one of the two isn't converged, or they are in different states. For that reason its figures, which follow, don't count as the crystal's values.", "Bader charges, in e, as each element's mean: Ba +0.56.", "The density has maxima away from the nuclei, whose 0.37 electrons per formula unit belong to no atom.", "Some are so faint that a small change of the density could remove them. Ca has −0.10 e with them and about −0.28 without, so its charge is not settled.", "The atoms' regions have mean volumes, in Å³, of: Ba 45.9 and Ca 49.0. They leave out 5% of the cell, where the density is under 0.001 electrons per bohr³ or belongs to no atom.", "The remaining notes are on the crystal's structure and ground state.", "DFT often gives a metal weak moments that the real one lacks, so this one's may not be real."]}, "run_times": {"this_property": ["Our DFT code, r²SCAN single point with Bader charges, 2 runs (6 atoms, 375 k-points, spin-polarised): 2.1 to 2.4 min each on 16 vCPUs (AMD EPYC)."]}}